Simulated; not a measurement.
{"formula": "SrLu2O4", "space_group": "Cmcm", "property": "lattice thermal conductivity", "of": {"temperature_K": 300}, "method": {"name": "the phonons' Boltzmann equation with three-phonon, four-phonon and isotope scattering, and wave-like tunnelling between branches, on forces from r²SCAN", "program": "The DFT code, phono3py 4.13 and FourPhonon 1.3, with our own scripts for the force constants", "known_error": "In our test of r²SCAN near 300 K on 44 crystals that are bonded in three dimensions, it lay typically 13% above single crystals' measured values and 50% above polycrystals', and one in ten was off by a factor of 2."}, "notes": ["The crystal is taken as perfectly ordered, and any mixing of its elements on one kind of site, as in a solid solution, would usually lower the conductivity, and greatly if their masses differ widely.", "The conductivity is a mean over directions, for the perfect lattice as it is at 0 K, whether or not that survives to this temperature.", "The force constants were fitted to the forces in 100 randomly displaced supercells, with Born charges found by perturbation theory with r²SCAN.", "The strongest bonds set the cubic forces' share, which says little of a loosely held atom.", "The carriers' medians are weighted by the heat that each mode carries, and that of the free path needn't be the product of the other two. These medians follow whichever modes still carry the heat, so more scattering can raise them.", "Branches are counted from the lowest at each wavevector.", "The phonons' mesh has 650 wavevectors, and a listed mode's share of the heat is that of all its equivalent wavevectors together. The modes nearest Γ also stand for the longer waves that the mesh misses, so their shares, and those of the lowest frequencies, depend on the mesh.", "Tunnelling between branches is in the conductivity, and is left out of the shares of the heat and of the medians.", "The grains' walls are taken to scatter every phonon. The values by axis within one grain have the bulk crystal's tunnelling.", "Wavevectors q are in the reciprocal axes of the conventional cell.", "The remaining notes are on the crystal's structure and ground state.", "The gap in r²SCAN is typically 20 to 30% too narrow, by our tests."], "caution": "The crystal's structure or ground state is in some doubt; see the notes after the results.", "structure": {"cell": {"a": 3.295, "b": 10.907, "c": 10.968}, "sites": [["Sr", "4c", 0, 0.113, 0.25], ["Lu", "8f", 0, 0.3667, 0.0721], ["O", "4a", 0, 0, 0], ["O", "4c", 0, 0.4487, 0.25], ["O", "8f", 0, 0.2639, 0.6077]], "relaxed_in": "r²SCAN", "starting_structure": "a calculated one from the Materials Project"}, "values": {"conductivity_W_per_m_K": 8.9, "conductivity_by_axis_W_per_m_K": {"a": 12, "b": 7.9, "c": 6.3}, "isotopically_pure_conductivity_W_per_m_K": 8.9, "conductivity_in_100_nm_grains_W_per_m_K": 6.1, "conductivity_by_axis_within_one_100_nm_grain_W_per_m_K": {"a": 9.6, "b": 4.8, "c": 3.9}, "frequency_below_which_heat_is_carried_in_100_nm_grains_cm-1": {"50%": 96, "90%": 188}, "percent_of_heat_by_the_lowest_three_branches_in_100_nm_grains": 32, "lattice_thermal_diffusivity_mm2_per_s": 3.6, "isochoric_heat_capacity_MJ_per_m3_K": 2.46, "heat_carriers": {"median_free_path_nm": 28, "median_speed_km_per_s": 2.5, "median_lifetime_ps": 11, "percent_of_heat_capacity_that_carries_half_the_heat": 2.0}, "frequency_below_which_heat_is_carried_cm-1": {"50%": 73, "90%": 164}, "percent_of_heat_by_frequency_cm-1": {"0 to 25": 7, "25 to 50": 27, "50 to 75": 19, "75 to 100": 12, "100 to 125": 11, "125 to 150": 11, "150 to 175": 4, "175 to 200": 3, "200 to 225": 1, "over 225": 4}, "percent_of_heat_by_branch": {"1": 13, "2": 16, "3": 16, "4": 9, "5": 7, "6": 2, "7 to 42": 37}, "modes_that_carry_the_most_heat": [{"branch": 3, "at": "q = (0, 1/5, 0)", "equivalent_wavevectors": 2, "frequency_cm-1": 33, "speed_km_per_s": 5.3, "lifetime_ps": 100, "percent_of_heat": 3.8}, {"branch": 3, "at": "q = (0, 0, 1/5)", "equivalent_wavevectors": 2, "frequency_cm-1": 31, "speed_km_per_s": 5.0, "lifetime_ps": 79, "percent_of_heat": 2.5}, {"branch": 4, "at": "q = (0, 1/5, 1/5)", "equivalent_wavevectors": 4, "frequency_cm-1": 47, "speed_km_per_s": 5.2, "lifetime_ps": 39, "percent_of_heat": 2.4}, {"branch": 2, "at": "q = (1/13, 1/5, 1/5)", "equivalent_wavevectors": 8, "frequency_cm-1": 40, "speed_km_per_s": 3.3, "lifetime_ps": 38, "percent_of_heat": 1.8}, {"branch": 1, "at": "q = (0, 1/5, 1/5)", "equivalent_wavevectors": 4, "frequency_cm-1": 22, "speed_km_per_s": 2.5, "lifetime_ps": 130, "percent_of_heat": 1.8}, {"branch": 2, "at": "q = (1/13, 0, 1/5)", "equivalent_wavevectors": 4, "frequency_cm-1": 31, "speed_km_per_s": 3.3, "lifetime_ps": 56, "percent_of_heat": 1.6}, {"branch": 3, "at": "q = (1/13, 0, 0)", "equivalent_wavevectors": 2, "frequency_cm-1": 45, "speed_km_per_s": 5.7, "lifetime_ps": 29, "percent_of_heat": 1.6}, {"branch": 2, "at": "q = (1/13, 1/5, 0)", "equivalent_wavevectors": 4, "frequency_cm-1": 33, "speed_km_per_s": 3.2, "lifetime_ps": 58, "percent_of_heat": 1.6}], "heat_capacity_weighted_anharmonic_linewidth_percent_of_frequency": 1.9, "cubic_forces_at_classical_thermal_displacements_percent_of_harmonic": 15, "four_phonon_percent_of_heat_carrying_phonons_scattering": 8, "tunnelling_percent_of_conductivity": 4}, "ground_state": {"method": "r²SCAN", "program": "dft", "energy_above_hull_meV_per_atom": 33, "magnetic_order": "none"}, "notes_on_the_results": {"notes": ["The conductivity would be 9% higher without four-phonon scattering, and 3% lower in the relaxation-time approximation.", "Our own correction for the longest sound waves, which phono3py's mesh samples poorly, gives 10% of the conductivity.", "Tunnelling isn't calculated again for the mean values without four-phonon scattering, with one isotope of each element and in grains, but is held at 0.33 W/(m K).", "By the fitted force constants, the lowest optical mode at Γ is 45 cm⁻¹, moving the atoms mostly along a, with 93% of its kinetic energy on Lu; and the lowest mode of the waves that double the cell, at q = (0, 0, 1/2), is 32 cm⁻¹, moving the atoms mostly along a, with 80% of its kinetic energy on Lu, 10% on Sr and 10% on O. Under 40 cm⁻¹ the fit can be off by tens of cm⁻¹, and can hide a weak instability.", "A separate calculation of its harmonic spectrum, by frozen waves, found no imaginary mode at its own wavevectors.", "The remaining notes are on the crystal's structure and ground state.", "The crystal lies 33 meV per atom above another structure of this formula, one from the Materials Project in space group Pnma."]}, "run_times": {"this_property": ["Drawing of randomly displaced supercells: 1 s on 4 vCPUs (AMD EPYC).", "r²SCAN single point, 38 runs: from 13 s (70 atoms, 2 k-points) to 43 s (56 atoms, 6 k-points) on 4 vCPUs (AMD EPYC), summing to 17 min.", "r²SCAN single point, 66 runs: from 10 s (70 atoms, 4 k-points) to 39 s (70 atoms, 12 k-points) on 16 vCPUs (AMD EPYC), summing to 19 min.", "r²SCAN DFPT permittivity and Born charges with their ground state (14 atoms, 81 k-points, further k-points of its own for the field's response): 20 s on 16 vCPUs (AMD EPYC).", "phono3py and FourPhonon, phonon Boltzmann transport with three-phonon scattering and randomly sampled four-phonon processes, after a fit of force constants to given forces (14 atoms, 650 three-phonon q-points): 3.6 min on 16 vCPUs (AMD EPYC).", "Together these used 7.3 vCPU-hours."]}}